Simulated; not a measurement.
{"formula": "KEuS2", "space_group": "R-3m", "property": "electric field gradients and quadrupole couplings", "method": {"name": "r²SCAN+rVV10", "program": "dft", "known_error": "In our tests on 74 crystals, none a known magnet or with a U, 83 quadrupole couplings lay typically 10% from the measured ones, but small ones can be far off, and in four salts with nearly degenerate d orbitals Fe's Mössbauer splittings were mostly 1.6 to 3 times too large."}, "notes": ["The gradients are for atoms at rest. Vzz is the tensor's principal value of largest size. A coupling is the size of eQVzz/h, for the isotope's tabulated quadrupole moment Q (Stone, IAEA, INDC(NDS)-0833, 2021).", "Spin–orbit coupling is left out, which can move the gradients at and beside Eu. In our tests it moved some heavy elements' by next to nothing, and Bi's in Bi₂Se₃ by over half.", "The gradients are those of the magnetic state, whose order, uneven filling of the orbitals or slight distortion can give a site a gradient or an asymmetry that the structure's symmetry forbids. Where it makes a site's atoms differ, the largest is given. An NQR line leaves out the hyperfine field of that order, which would split it.", "The remaining notes are on the crystal's structure and ground state.", "r²SCAN can make the volume of a compound of divalent Eu 5% too small. It also binds trivalent Eu too weakly, by about 0.6 eV for each Eu atom beyond its usual error, in our test against measurement."], "caution": "Some of these results are doubtful; see the notes after them.", "values": {"sites": {"K": {"Vzz_1e21_V_per_m2": -1.45, "asymmetry": 0.0, "Vzz_axis": "along c", "isotope": "39K", "quadrupole_coupling_size_MHz": 2.12, "highest_NQR_line_MHz": 1.06}, "Eu": {"Vzz_1e21_V_per_m2": null}, "S": {"Vzz_1e21_V_per_m2": 1.52, "asymmetry": 0.0, "isotope": "33S", "quadrupole_coupling_size_MHz": 2.55, "highest_NQR_line_MHz": 1.28}}}, "structure": {"cell": {"a": 4.16, "c": 21.511}, "sites": [["K", "3a", 0, 0, 0], ["Eu", "3b", 0, 0, 0.5], ["S", "6c", 0, 0, 0.2352]], "relaxed_in": "r²SCAN+rVV10", "starting_structure": "a measured one from the Crystallography Open Database"}, "ground_state": {"method": "r²SCAN+rVV10", "program": "dft", "energy_above_hull_meV_per_atom": 20, "magnetic_order": "ferromagnetic", "kind_of_order_is_decided_in_this_method": false}, "notes_on_the_results": {"notes": ["In 10²¹ V/m², Vzz comes out as +5.39 (asymmetry 0.00) at Eu. That isn't given as a value, since the f shell isn't half full, and this calculation can't be relied on for which of its orbitals are filled.", "At S, a coarser mesh of k-points may change the gradient by up to a quarter, or by 0.04 × 10²¹ V/m² where it is small.", "The remaining notes are on the crystal's structure and ground state.", "Its Eu has a moment of about 6 μB, which marks it as trivalent, or nearly so. The real trivalent ion has no moment in its ground state, since its orbital moment, which is left out here, cancels its spin. r²SCAN+rVV10 also puts its one empty majority-spin 4f level at or just above the Fermi level, which closes any real gap or makes it far too narrow.", "The magnetic order is undecided, since the lowest states are too close to rank with confidence.", "r²SCAN puts europium's filled 4f states too high, which often closes a gap, and then makes its magnetic order unreliable. In that functional the crystal's electrons nearly fill whole bands, so the real one may well be a semiconductor.", "r²SCAN+rVV10 can choose the wrong magnetic order in a metal."]}, "run_times": {"this_property": ["r²SCAN+rVV10 single point with electric field gradients, 2 runs (4 atoms, spin-polarised): 43 s (4,000 k-points) and 88 s (10,800 k-points) on 16 vCPUs (AMD EPYC)."]}}